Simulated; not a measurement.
{"formula": "C5H9N2O8Yb", "space_group": "C222_1", "property": "refractive index and optical absorption", "method": {"name": "r²SCAN+rVV10 by independent particles, moved to HSE06's gap, without excitons, local fields, phonons or spin–orbit coupling", "program": "dft", "known_error": "We have no test on compounds of ytterbium, and in our tests on 54 other crystals with direct gaps over 1.2 eV, it missed the refractive index measured below the gap by 3% on average."}, "notes": ["Spin–orbit coupling, which is left out, splits a partly filled f shell, and may change the gap and this spectrum markedly.", "The onsets share the error of HSE06's gap. We have no test on such magnets, and in our tests on 44 magnetic insulators of 3d metals HSE06 missed the measured gap by 0.7 eV on average.", "Coordinates of k are in the reciprocal axes of the conventional cell.", "The remaining notes are on the crystal's structure and ground state.", "r²SCAN binds trivalent Yb too weakly, by about 0.6 eV for each Yb atom beyond its usual error, and divalent YbCl₂ by 0.4, in our tests against measurement. It also puts Yb's filled 4f levels too high, which narrows the gap of a compound of divalent Yb or closes it.", "Beside the open 4f shell of trivalent Ce, Eu or Yb, the gap in r²SCAN+rVV10 usually opens at the 4f levels, and was 4 to 8 times too narrow in our tests on five oxides.", "With spin–orbit coupling a gap in r²SCAN+rVV10 is usually too narrow, so it needn't be nearer the real one than the gap without.", "r²SCAN+rVV10 can choose the wrong magnetic order, or give one to a crystal that really has none."], "caution": "Some of these results are doubtful; see the notes after them.", "values": {"refractive_index_at_long_wavelengths": 1.53, "electronic_permittivity": 2.36, "refractive_index_at_589_nm": 1.55, "refractive_index_at_589_nm_by_polarisation": {"along a": 1.55, "along b": 1.57, "along c": 1.52}, "birefringence_at_long_wavelengths": 0.052, "birefringence_at_589_nm": 0.054, "abbe_number": 69, "onset_of_direct_absorption_at_1_per_μm_eV": 4.84, "onset_above_band_gap_eV": 0.02, "onset_of_direct_absorption_at_10_per_μm_eV": 9.17, "direct_absorption_at_589_nm_per_μm": 0, "efficiency_of_an_ideal_solar_cell_0.5_μm_thick_by_direct_absorption_percent": 0.0}, "structure": {"cell": {"a": 6.578, "b": 18.173, "c": 8.327}, "sites": [["N", "8c", 0.1419, 0.0594, 0.1671], ["H", "4a", 0.7468, 0, 0], ["H", "4b", 0, 0.1526, 0.25], ["H", "4b", 0, 0.8092, 0.25], ["H", "8c", 0.1609, 0.0037, 0.1729], ["H", "8c", 0.215, 0.2105, 0.4419], ["H", "8c", 0.2396, 0.0908, 0.101], ["Yb", "4b", 0, 0.3565, 0.25], ["C", "4a", 0.579, 0, 0], ["C", "4b", 0, 0.0927, 0.25], ["C", "4b", 0, 0.8698, 0.25], ["C", "8c", 0.2372, 0.2569, 0.5259], ["O", "8c", 0.0126, 0.4502, 0.4256], ["O", "8c", 0.1658, 0.0979, 0.7251], ["O", "8c", 0.1729, 0.3189, 0.4838], ["O", "8c", 0.1741, 0.2554, 0.1567]], "relaxed_in": "r²SCAN+rVV10", "starting_structure": "a measured one from the Crystallography Open Database"}, "ground_state": {"method": "r²SCAN+rVV10", "program": "dft", "energy_above_hull_meV_per_atom": 122, "magnetic_order": "ferromagnetic", "kind_of_order_is_decided_in_this_method": false}, "notes_on_the_results": {"notes": ["The shift to HSE06's gap, of 3.77 eV, is probably set by d or f levels. It would then be false for the other transitions, and this spectrum far from the real one.", "Every transition is moved up by 3.77 eV, which makes the least direct gap 4.83 eV, as in HSE06. That is also its band gap, to within 0.02 eV.", "The transition across r²SCAN+rVV10's least direct gap, at a point near k = (0.21, 1, 0), is forbidden or nearly so: its Kane energy 2|p|²/m is under 0.01 eV. No transition at that point up to 3.0 eV higher has a mean Kane energy of 1 eV.", "The polarisations' onsets lie close together: their spread, from where one reaches 1 per μm to where all do, is 0.01 eV.", "Up to 12 eV, the mean ε₂, smoothed by 0.1 eV, has peaks of 0.37 at 5.4 eV, 3.0 at 9.7 eV and 2.6 at 10.4 eV.", "The shift exceeds the gap that it corrects, so the strength of the absorption near the edge is uncertain. Where that absorption is strong, the index is uncertain too, even at long wavelengths. In a magnet one shift for all transitions is crude, and those within an ion's own shell, which colour many such crystals, are missing. r²SCAN+rVV10 misplaces the f levels of Yb, so the transitions from or to them are unreliable.", "The remaining notes are on the crystal's structure and ground state.", "The magnetic order is undecided, since the lowest states are too close to rank with confidence."]}, "run_times": {"this_property": ["HSE06 single point with band energies (50 atoms, 36 k-points, bands at 6 k-points, spin-polarised): 17 min on 32 vCPUs (AMD EPYC).", "r²SCAN+rVV10 single point with independent-particle optics, 2 runs (50 atoms, 100 k-points, spin-polarised): 3.0 min (1 k-point for the optics, 70 empty bands) and 22 min (131 empty bands, k·p interpolation between the k-points) on 16 vCPUs (AMD EPYC).", "Together these used 16 vCPU-hours."]}}